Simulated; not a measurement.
{"formula": "BaSrMgSbAs", "space_group": "Cmc2_1", "property": "dielectric response", "method": {"name": "r²SCAN perturbation theory for the field, and r²SCAN+rVV10 finite displacements for the vibrations, at 0 K", "program": "dft", "known_error": "In our tests against measurements, in r²SCAN, electronic permittivities of main-group and closed-shell compounds were typically 4% too high (65 crystals), and static ones under 20 were 4% off (85, mostly measured at room temperature)."}, "notes": ["In our tests on crystals that have gaps under 1.5 eV and no Pb or Bi, the electronic permittivity was up to 40% off.", "The indices and the reflectance, at normal incidence, hold well below the gap and above the vibrations, and the polarisability is by Clausius and Mossotti's relation. A single permittivity is a mean over directions, and the single index and the reflectance follow from the mean electronic permittivity. The principal indices are listed lowest first, and the birefringence is their spread.", "Tensors have x along a and y in the plane of a and b, and a Born tensor is that of the atom at its site's listed position, with a row for each direction of the field.", "The listed frequencies are harmonic, at Γ and transverse, with each degenerate set given once. Stability away from Γ wasn't calculated.", "The static permittivity is for a cell that keeps its shape, so it leaves out any part from a piezoelectric strain.", "The values leave out spin–orbit coupling.", "The remaining notes are on the crystal's structure and ground state.", "Without spin–orbit coupling, a narrow gap in r²SCAN+rVV10 of a compound of Sb, Te, Hg or Tl can be too wide as well as too narrow."], "caution": "Some of these results are doubtful; see the notes after them.", "values": {"static_permittivity": 14.7, "electronic_permittivity": 8.41, "ionic_permittivity": 6.33, "refractive_index": 2.9, "principal_refractive_indices": [2.846, 2.913, 2.939], "birefringence": 0.092, "reflectance_below_the_gap": 0.237, "electronic_polarisability_Å3_per_formula_unit": 28.2, "static_permittivity_tensor": [[14.6, 0, 0], [0, 15.2, 0], [0, 0, 14.5]], "electronic_permittivity_tensor": [[8.64, 0, 0], [0, 8.1, 0], [0, 0, 8.48]], "born_charges_e": [{"site": "Ba", "mean": 2.23, "tensor": [[2.3, 0, 0], [0, 1.6, -0.01], [0, -0.09, 2.8]]}, {"site": "Sr", "mean": 2.27, "tensor": [[2.27, 0, 0], [0, 2.8, -0.59], [0, -0.53, 1.75]]}, {"site": "Mg", "mean": 1.75, "tensor": [[2.05, 0, 0], [0, 1.44, -0.04], [0, 0.22, 1.75]]}, {"site": "Sb", "mean": -3.09, "tensor": [[-3.11, 0, 0], [0, -2.76, 0.44], [0, -0.01, -3.39]]}, {"site": "As", "mean": -3.17, "tensor": [[-3.51, 0, 0], [0, -3.08, -0.3], [0, -0.01, -2.91]]}], "infrared_active_frequencies_cm-1": [45, 70, 77, 86, 88, 93, 109, 114, 114, 117, 121, 123, 124, 126, 135, 148, 150, 172, 200, 238, 245, 250], "permittivity_that_each_adds": [0.08, 0.16, 0.0, 0.0, 0.0, 0.54, 0.03, 0.65, 0.5, 0.01, 0.26, 1.44, 0.03, 0.22, 0.37, 0.23, 0.52, 0.54, 0.06, 0.51, 0.11, 0.06], "other_optical_frequencies_cm-1": [72, 87, 100, 109, 239], "highest_polar_longitudinal_frequency_cm-1": 261}, "structure": {"cell": {"a": 4.587, "b": 16.967, "c": 8.522}, "sites": [["Ba", "4a", 0, 0.0499, 0], ["Sr", "4a", 0, 0.2108, 0.3582], ["Mg", "4a", 0, 0.4008, 0.1473], ["Sb", "4a", 0, 0.4358, 0.8065], ["As", "4a", 0, 0.1755, 0.7173]], "relaxed_in": "r²SCAN+rVV10", "starting_structure": "a calculated one from the Open Quantum Materials Database"}, "ground_state": {"method": "r²SCAN+rVV10", "program": "dft", "energy_above_hull_meV_per_atom": 50, "magnetic_order": "none"}, "notes_on_the_results": {"notes": ["The least direct gap is only 1.06 eV in r²SCAN+rVV10, whose gaps are usually too narrow, so the electronic permittivity and the figures that grow with it may be too large. In our tests r²SCAN's ε∞ was 7% above measurement in GaAs, but 29% in Cu₂O, whose band edge has d states.", "Of the 6.33 that the ions add to the mean permittivity, 1.44 comes from the vibration at 123 cm⁻¹ (kinetic energy 40% Sb, 31% Ba, 17% Sr and 10% As), 0.65 from that at 114 cm⁻¹ (48% Sr and 45% Sb) and 0.54 from that at 172 cm⁻¹ (85% Mg). The lowest vibration that adds 0.1 or more is at 70 cm⁻¹ (34% Ba, 27% Sr, 17% As and 16% Sb), and adds 0.16. The polar vibrations' mean frequency, weighted by what each adds and taken over inverse squares, is 125 cm⁻¹. That leaves out those under 70 cm⁻¹, which together add only 0.08.", "The lowest optical vibration's kinetic energy is 40% Ba, 33% Sb, 13% Sr and 13% As, and the highest one's 88% Mg."]}, "run_times": {"this_property": ["r²SCAN+rVV10 finite-difference Γ-point phonons with their ground state (10 atoms, 80 k-points): 89 s on 16 vCPUs (AMD EPYC).", "r²SCAN DFPT permittivity and Born charges with their ground state (10 atoms, 80 k-points, further k-points of its own for the field's response): 59 s on 16 vCPUs (AMD EPYC).", "Together these used 39 vCPU-minutes."]}}